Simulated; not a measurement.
{"series": "Core levels of the products of the adsorption of SiH3(NiPr2) on amorphous SiO₂", "what_changes": "how the surface is ended", "about": "These values are gathered from the members' own records, and the series may have further members that aren't given here. A pair of members is compared in the methods that have both. The methods disagree on it if two put it in opposite orders, each by more than any stated margin, and it's otherwise too close to tell if one is within that margin. Signs are counted likewise. A percentage is null where the mean size is within the margin. Agreement between methods doesn't show that they're right.", "quantities": [{"quantity": "Si 2p3/2 binding energy from the clean face's vacuum level, in eV", "methods_and_checks": ["Plane-wave PAW DFT in VASP 6.6.1, as the difference of total energies with and without a core hole, corrected on a surface for the hole's periodic images. Each functional takes the same structure, which r²SCAN+rVV10 in our DFT code relaxed, mostly from a learned potential's proposal. Each element's binding energies are tied to one measured line, so the functionals' agreement on their size shows little, and it's their changes between members that test them. The runs have a frozen core, and on our test molecules r²SCAN's 2p shifts of Al, Si, P and S were on average 6 to 7% larger than all-electron PySCF's, by up to 0.6 eV, and some metals' were off by as large a share or more. A small shift whose initial- and final-state parts nearly cancel can be off by a larger one. A member with unlike atoms of an element gives the sort that its note names. Unless the quantity names an element, that atom can be of another element from one member to the next, as the one that binds comes first. Outside metals each face has its own zero, its vacuum level, so a change of binding energy between faces includes that of their potentials, and spectra wouldn't show it as it stands. Members can differ in their site and coverage, and their own records have the known errors."], "members": [{"member": "amorphous SiO₂ with 4.1 OH per nm²", "note": "2p3/2 of Si in C6H16NSi, bonded to 2 H and N, and to O of the surface; its sort is unchecked against measurements", "r²SCAN": 107.51, "HSE06": 107.57, "PBEsol": 107.39}, {"member": "dried amorphous SiO₂, with strained, exposed Si and 1.4 free OH per nm²", "note": "2p3/2 of Si in C6H16NSi, bonded to 2 H and N, and to O of the surface; its sort is unchecked against measurements", "r²SCAN": 106.85, "HSE06": 106.89, "PBEsol": 106.73}], "agreement": {"margin": 0.1, "all methods": {"on_each_member's_sign": {"agree": 2, "disagree": 0}, "on_each_pair's_order": {"agree": 1, "disagree": 0}}, "HSE06 against r²SCAN": {"on_each_member's_sign": {"agree": 2, "disagree": 0}, "on_each_pair's_order": {"agree": 1, "disagree": 0}, "mean_difference": 0.05, "mean_absolute_difference_as_percent_of_the_mean_size": 0.0, "mean_absolute_difference_in_changes_between_members_as_percent_of_their_mean_size": 3.0}, "PBEsol against r²SCAN": {"on_each_member's_sign": {"agree": 2, "disagree": 0}, "on_each_pair's_order": {"agree": 1, "disagree": 0}, "mean_difference": -0.12, "mean_absolute_difference_as_percent_of_the_mean_size": 0.1, "mean_absolute_difference_in_changes_between_members_as_percent_of_their_mean_size": 0.0}}}, {"quantity": "shift from free SiH3(NiPr2)'s Si bonded to 3 H and N, in eV", "methods_and_checks": ["Plane-wave PAW DFT in VASP 6.6.1, as the difference of total energies with and without a core hole, corrected on a surface for the hole's periodic images. Each functional takes the same structure, which r²SCAN+rVV10 in our DFT code relaxed, mostly from a learned potential's proposal. Each element's binding energies are tied to one measured line, so the functionals' agreement on their size shows little, and it's their changes between members that test them. The runs have a frozen core, and on our test molecules r²SCAN's 2p shifts of Al, Si, P and S were on average 6 to 7% larger than all-electron PySCF's, by up to 0.6 eV, and some metals' were off by as large a share or more. A small shift whose initial- and final-state parts nearly cancel can be off by a larger one. A member with unlike atoms of an element gives the sort that its note names. Unless the quantity names an element, that atom can be of another element from one member to the next, as the one that binds comes first. Outside metals each face has its own zero, its vacuum level, so a change of binding energy between faces includes that of their potentials, and spectra wouldn't show it as it stands. Members can differ in their site and coverage, and their own records have the known errors."], "members": [{"member": "amorphous SiO₂ with 4.1 OH per nm²", "note": "2p3/2 of Si in C6H16NSi, bonded to 2 H and N, and to O of the surface; counted from free SiH3(NiPr2)'s Si bonded to 3 H and N; its sort is unchecked against measurements", "r²SCAN": 1.1, "HSE06": 1.12, "PBEsol": 1.0}, {"member": "dried amorphous SiO₂, with strained, exposed Si and 1.4 free OH per nm²", "note": "2p3/2 of Si in C6H16NSi, bonded to 2 H and N, and to O of the surface; counted from free SiH3(NiPr2)'s Si bonded to 3 H and N; its sort is unchecked against measurements", "r²SCAN": 0.44, "HSE06": 0.45, "PBEsol": 0.35}], "agreement": {"margin": 0.1, "all methods": {"on_each_member's_sign": {"agree": 2, "disagree": 0}, "on_each_pair's_order": {"agree": 1, "disagree": 0}}, "HSE06 against r²SCAN": {"on_each_member's_sign": {"agree": 2, "disagree": 0}, "on_each_pair's_order": {"agree": 1, "disagree": 0}, "mean_difference": 0.015, "mean_absolute_difference_as_percent_of_the_mean_size": 1.9, "mean_absolute_difference_in_changes_between_members_as_percent_of_their_mean_size": 1.5}, "PBEsol against r²SCAN": {"on_each_member's_sign": {"agree": 2, "disagree": 0}, "on_each_pair's_order": {"agree": 1, "disagree": 0}, "mean_difference": -0.095, "mean_absolute_difference_as_percent_of_the_mean_size": 12.3, "mean_absolute_difference_in_changes_between_members_as_percent_of_their_mean_size": 1.5}}}, {"quantity": "N 1s binding energy from the clean face's vacuum level, in eV", "methods_and_checks": ["Plane-wave PAW DFT in VASP 6.6.1, as the difference of total energies with and without a core hole, corrected on a surface for the hole's periodic images. Each functional takes the same structure, which r²SCAN+rVV10 in our DFT code relaxed, mostly from a learned potential's proposal. Each element's binding energies are tied to one measured line, so the functionals' agreement on their size shows little, and it's their changes between members that test them. The runs have a frozen core, and on our test molecules r²SCAN's 2p shifts of Al, Si, P and S were on average 6 to 7% larger than all-electron PySCF's, by up to 0.6 eV, and some metals' were off by as large a share or more. A small shift whose initial- and final-state parts nearly cancel can be off by a larger one. A member with unlike atoms of an element gives the sort that its note names. Unless the quantity names an element, that atom can be of another element from one member to the next, as the one that binds comes first. Outside metals each face has its own zero, its vacuum level, so a change of binding energy between faces includes that of their potentials, and spectra wouldn't show it as it stands. Members can differ in their site and coverage, and their own records have the known errors."], "members": [{"member": "amorphous SiO₂ with 4.1 OH per nm²", "note": "1s of N in C6H16NSi, bonded to 2 C and Si; its sort is unchecked against measurements", "r²SCAN": 404.29, "HSE06": 404.36, "PBEsol": 404.43}, {"member": "dried amorphous SiO₂, with strained, exposed Si and 1.4 free OH per nm²", "note": "1s of N in C6H16NSi, bonded to 2 C and Si; its sort is unchecked against measurements", "r²SCAN": 403.53, "HSE06": 403.58, "PBEsol": 403.68}], "agreement": {"margin": 0.1, "all methods": {"on_each_member's_sign": {"agree": 2, "disagree": 0}, "on_each_pair's_order": {"agree": 1, "disagree": 0}}, "HSE06 against r²SCAN": {"on_each_member's_sign": {"agree": 2, "disagree": 0}, "on_each_pair's_order": {"agree": 1, "disagree": 0}, "mean_difference": 0.06, "mean_absolute_difference_as_percent_of_the_mean_size": 0.0, "mean_absolute_difference_in_changes_between_members_as_percent_of_their_mean_size": 2.6}, "PBEsol against r²SCAN": {"on_each_member's_sign": {"agree": 2, "disagree": 0}, "on_each_pair's_order": {"agree": 1, "disagree": 0}, "mean_difference": 0.145, "mean_absolute_difference_as_percent_of_the_mean_size": 0.0, "mean_absolute_difference_in_changes_between_members_as_percent_of_their_mean_size": 1.3}}}, {"quantity": "shift from free SiH3(NiPr2)'s N bonded to 2 C and Si, in eV", "methods_and_checks": ["Plane-wave PAW DFT in VASP 6.6.1, as the difference of total energies with and without a core hole, corrected on a surface for the hole's periodic images. Each functional takes the same structure, which r²SCAN+rVV10 in our DFT code relaxed, mostly from a learned potential's proposal. Each element's binding energies are tied to one measured line, so the functionals' agreement on their size shows little, and it's their changes between members that test them. The runs have a frozen core, and on our test molecules r²SCAN's 2p shifts of Al, Si, P and S were on average 6 to 7% larger than all-electron PySCF's, by up to 0.6 eV, and some metals' were off by as large a share or more. A small shift whose initial- and final-state parts nearly cancel can be off by a larger one. A member with unlike atoms of an element gives the sort that its note names. Unless the quantity names an element, that atom can be of another element from one member to the next, as the one that binds comes first. Outside metals each face has its own zero, its vacuum level, so a change of binding energy between faces includes that of their potentials, and spectra wouldn't show it as it stands. Members can differ in their site and coverage, and their own records have the known errors."], "members": [{"member": "amorphous SiO₂ with 4.1 OH per nm²", "note": "1s of N in C6H16NSi, bonded to 2 C and Si; counted from free SiH3(NiPr2)'s N bonded to 2 C and Si; its sort is unchecked against measurements", "r²SCAN": 0.66, "HSE06": 0.69, "PBEsol": 0.63}, {"member": "dried amorphous SiO₂, with strained, exposed Si and 1.4 free OH per nm²", "note": "1s of N in C6H16NSi, bonded to 2 C and Si; counted from free SiH3(NiPr2)'s N bonded to 2 C and Si; its sort is unchecked against measurements", "r²SCAN": -0.1, "HSE06": -0.09, "PBEsol": -0.13}], "agreement": {"margin": 0.1, "all methods": {"on_each_member's_sign": {"agree": 1, "disagree": 0, "too_close_to_tell": 1}, "on_each_pair's_order": {"agree": 1, "disagree": 0}}, "HSE06 against r²SCAN": {"on_each_member's_sign": {"agree": 1, "disagree": 0, "too_close_to_tell": 1}, "on_each_pair's_order": {"agree": 1, "disagree": 0}, "mean_difference": 0.02, "mean_absolute_difference_as_percent_of_the_mean_size": 5.3, "mean_absolute_difference_in_changes_between_members_as_percent_of_their_mean_size": 2.6}, "PBEsol against r²SCAN": {"on_each_member's_sign": {"agree": 1, "disagree": 0, "too_close_to_tell": 1}, "on_each_pair's_order": {"agree": 1, "disagree": 0}, "mean_difference": -0.03, "mean_absolute_difference_as_percent_of_the_mean_size": 7.9, "mean_absolute_difference_in_changes_between_members_as_percent_of_their_mean_size": 0.0}}}, {"quantity": "C 1s binding energy from the clean face's vacuum level, in eV", "methods_and_checks": ["Plane-wave PAW DFT in VASP 6.6.1, as the difference of total energies with and without a core hole, corrected on a surface for the hole's periodic images. Each functional takes the same structure, which r²SCAN+rVV10 in our DFT code relaxed, mostly from a learned potential's proposal. Each element's binding energies are tied to one measured line, so the functionals' agreement on their size shows little, and it's their changes between members that test them. The runs have a frozen core, and on our test molecules r²SCAN's 2p shifts of Al, Si, P and S were on average 6 to 7% larger than all-electron PySCF's, by up to 0.6 eV, and some metals' were off by as large a share or more. A small shift whose initial- and final-state parts nearly cancel can be off by a larger one. A member with unlike atoms of an element gives the sort that its note names. Unless the quantity names an element, that atom can be of another element from one member to the next, as the one that binds comes first. Outside metals each face has its own zero, its vacuum level, so a change of binding energy between faces includes that of their potentials, and spectra wouldn't show it as it stands. Members can differ in their site and coverage, and their own records have the known errors."], "members": [{"member": "amorphous SiO₂ with 4.1 OH per nm²", "note": "1s of C in C6H16NSi, bonded to H, N and 2 C; its sort is unchecked against measurements", "r²SCAN": 291.54, "HSE06": 291.6, "PBEsol": 291.55}, {"member": "dried amorphous SiO₂, with strained, exposed Si and 1.4 free OH per nm²", "note": "1s of C in C6H16NSi, bonded to H, N and 2 C; its sort is unchecked against measurements", "r²SCAN": 291.2, "HSE06": 291.25, "PBEsol": 291.24}], "agreement": {"margin": 0.1, "all methods": {"on_each_member's_sign": {"agree": 2, "disagree": 0}, "on_each_pair's_order": {"agree": 1, "disagree": 0}}, "HSE06 against r²SCAN": {"on_each_member's_sign": {"agree": 2, "disagree": 0}, "on_each_pair's_order": {"agree": 1, "disagree": 0}, "mean_difference": 0.055, "mean_absolute_difference_as_percent_of_the_mean_size": 0.0, "mean_absolute_difference_in_changes_between_members_as_percent_of_their_mean_size": 2.9}, "PBEsol against r²SCAN": {"on_each_member's_sign": {"agree": 2, "disagree": 0}, "on_each_pair's_order": {"agree": 1, "disagree": 0}, "mean_difference": 0.025, "mean_absolute_difference_as_percent_of_the_mean_size": 0.0, "mean_absolute_difference_in_changes_between_members_as_percent_of_their_mean_size": 8.8}}}, {"quantity": "shift from free SiH3(NiPr2)'s C bonded to H, N and 2 C, in eV", "methods_and_checks": ["Plane-wave PAW DFT in VASP 6.6.1, as the difference of total energies with and without a core hole, corrected on a surface for the hole's periodic images. Each functional takes the same structure, which r²SCAN+rVV10 in our DFT code relaxed, mostly from a learned potential's proposal. Each element's binding energies are tied to one measured line, so the functionals' agreement on their size shows little, and it's their changes between members that test them. The runs have a frozen core, and on our test molecules r²SCAN's 2p shifts of Al, Si, P and S were on average 6 to 7% larger than all-electron PySCF's, by up to 0.6 eV, and some metals' were off by as large a share or more. A small shift whose initial- and final-state parts nearly cancel can be off by a larger one. A member with unlike atoms of an element gives the sort that its note names. Unless the quantity names an element, that atom can be of another element from one member to the next, as the one that binds comes first. Outside metals each face has its own zero, its vacuum level, so a change of binding energy between faces includes that of their potentials, and spectra wouldn't show it as it stands. Members can differ in their site and coverage, and their own records have the known errors."], "members": [{"member": "amorphous SiO₂ with 4.1 OH per nm²", "note": "1s of C in C6H16NSi, bonded to H, N and 2 C; counted from free SiH3(NiPr2)'s C bonded to H, N and 2 C; its sort is unchecked against measurements", "r²SCAN": 0.18, "HSE06": 0.2, "PBEsol": 0.12}, {"member": "dried amorphous SiO₂, with strained, exposed Si and 1.4 free OH per nm²", "note": "1s of C in C6H16NSi, bonded to H, N and 2 C; counted from free SiH3(NiPr2)'s C bonded to H, N and 2 C; its sort is unchecked against measurements", "r²SCAN": -0.16, "HSE06": -0.15, "PBEsol": -0.19}], "agreement": {"margin": 0.1, "all methods": {"on_each_member's_sign": {"agree": 2, "disagree": 0}, "on_each_pair's_order": {"agree": 1, "disagree": 0}}, "HSE06 against r²SCAN": {"on_each_member's_sign": {"agree": 2, "disagree": 0}, "on_each_pair's_order": {"agree": 1, "disagree": 0}, "mean_difference": 0.015, "mean_absolute_difference_as_percent_of_the_mean_size": 8.8, "mean_absolute_difference_in_changes_between_members_as_percent_of_their_mean_size": 2.9}, "PBEsol against r²SCAN": {"on_each_member's_sign": {"agree": 2, "disagree": 0}, "on_each_pair's_order": {"agree": 1, "disagree": 0}, "mean_difference": -0.045, "mean_absolute_difference_as_percent_of_the_mean_size": 26.5, "mean_absolute_difference_in_changes_between_members_as_percent_of_their_mean_size": 8.8}}}, {"quantity": "shift from free SiH3(NiPr2)'s C bonded to 3 H and C, in eV", "methods_and_checks": ["Plane-wave PAW DFT in VASP 6.6.1, as the difference of total energies with and without a core hole, corrected on a surface for the hole's periodic images. Each functional takes the same structure, which r²SCAN+rVV10 in our DFT code relaxed, mostly from a learned potential's proposal. Each element's binding energies are tied to one measured line, so the functionals' agreement on their size shows little, and it's their changes between members that test them. The runs have a frozen core, and on our test molecules r²SCAN's 2p shifts of Al, Si, P and S were on average 6 to 7% larger than all-electron PySCF's, by up to 0.6 eV, and some metals' were off by as large a share or more. A small shift whose initial- and final-state parts nearly cancel can be off by a larger one. A member with unlike atoms of an element gives the sort that its note names. Unless the quantity names an element, that atom can be of another element from one member to the next, as the one that binds comes first. Outside metals each face has its own zero, its vacuum level, so a change of binding energy between faces includes that of their potentials, and spectra wouldn't show it as it stands. Members can differ in their site and coverage, and their own records have the known errors."], "members": [{"member": "amorphous SiO₂ with 4.1 OH per nm²", "note": "1s of C in C6H16NSi, bonded to 3 H and C; counted from free SiH3(NiPr2)'s C bonded to 3 H and C; its sort is unchecked against measurements", "r²SCAN": -0.16, "HSE06": -0.16, "PBEsol": -0.23}, {"member": "dried amorphous SiO₂, with strained, exposed Si and 1.4 free OH per nm²", "note": "1s of C in C6H16NSi, bonded to 3 H and C; counted from free SiH3(NiPr2)'s C bonded to 3 H and C; its sort is unchecked against measurements", "r²SCAN": -0.24, "HSE06": -0.24, "PBEsol": -0.29}], "agreement": {"margin": 0.1, "all methods": {"on_each_member's_sign": {"agree": 2, "disagree": 0}, "on_each_pair's_order": {"agree": 0, "disagree": 0, "too_close_to_tell": 1}}, "HSE06 against r²SCAN": {"on_each_member's_sign": {"agree": 2, "disagree": 0}, "on_each_pair's_order": {"agree": 0, "disagree": 0, "too_close_to_tell": 1}, "mean_difference": 0.0, "mean_absolute_difference_as_percent_of_the_mean_size": 0.0, "mean_absolute_difference_in_changes_between_members_as_percent_of_their_mean_size": null}, "PBEsol against r²SCAN": {"on_each_member's_sign": {"agree": 2, "disagree": 0}, "on_each_pair's_order": {"agree": 0, "disagree": 0, "too_close_to_tell": 1}, "mean_difference": -0.06, "mean_absolute_difference_as_percent_of_the_mean_size": 30.0, "mean_absolute_difference_in_changes_between_members_as_percent_of_their_mean_size": null}}}, {"quantity": "shift from the substrate's own line, of a surface atom that the species has changed, in eV", "methods_and_checks": ["Plane-wave PAW DFT in VASP 6.6.1, as the difference of total energies with and without a core hole, corrected on a surface for the hole's periodic images. Each functional takes the same structure, which r²SCAN+rVV10 in our DFT code relaxed, mostly from a learned potential's proposal. Each element's binding energies are tied to one measured line, so the functionals' agreement on their size shows little, and it's their changes between members that test them. The runs have a frozen core, and on our test molecules r²SCAN's 2p shifts of Al, Si, P and S were on average 6 to 7% larger than all-electron PySCF's, by up to 0.6 eV, and some metals' were off by as large a share or more. A small shift whose initial- and final-state parts nearly cancel can be off by a larger one. A member with unlike atoms of an element gives the sort that its note names. Unless the quantity names an element, that atom can be of another element from one member to the next, as the one that binds comes first. Outside metals each face has its own zero, its vacuum level, so a change of binding energy between faces includes that of their potentials, and spectra wouldn't show it as it stands. Members can differ in their site and coverage, and their own records have the known errors."], "members": [{"member": "amorphous SiO₂ with 4.1 OH per nm²", "note": "1s of surface O bonded to Si, and to Si of the species; its sort is unchecked against measurements", "r²SCAN": -0.07, "HSE06": -0.06, "PBEsol": -0.03}, {"member": "dried amorphous SiO₂, with strained, exposed Si and 1.4 free OH per nm²", "note": "1s of surface O bonded to Si, and to Si of the species; its sort is unchecked against measurements", "r²SCAN": -0.66, "HSE06": -0.7, "PBEsol": -0.67}], "agreement": {"margin": 0.1, "all methods": {"on_each_member's_sign": {"agree": 1, "disagree": 0, "too_close_to_tell": 1}, "on_each_pair's_order": {"agree": 1, "disagree": 0}}, "HSE06 against r²SCAN": {"on_each_member's_sign": {"agree": 1, "disagree": 0, "too_close_to_tell": 1}, "on_each_pair's_order": {"agree": 1, "disagree": 0}, "mean_difference": -0.015, "mean_absolute_difference_as_percent_of_the_mean_size": 6.8, "mean_absolute_difference_in_changes_between_members_as_percent_of_their_mean_size": 8.5}, "PBEsol against r²SCAN": {"on_each_member's_sign": {"agree": 1, "disagree": 0, "too_close_to_tell": 1}, "on_each_pair's_order": {"agree": 1, "disagree": 0}, "mean_difference": 0.015, "mean_absolute_difference_as_percent_of_the_mean_size": 6.8, "mean_absolute_difference_in_changes_between_members_as_percent_of_their_mean_size": 8.5}}}]}